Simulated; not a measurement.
{"property": "core-level binding energies and their shifts (XPS)", "surface": "bare Ge(100), with buckled dimers (p(2×2))", "species": "SiMe3(NMe2) ((dimethylamino)trimethylsilane), adsorbed whole. Its N is bonded to 1 Ge of the surface.", "structure_from": "r²SCAN+rVV10 in our DFT code relaxed it, after a search with a learned potential. It's the lowest structure found in which the adsorbate stays whole, and its reactions, which may lead lower, weren't searched for. In that functional it lies at -1.45 eV from the clean slab and the free adsorbate.", "series": ["Core levels after adsorption of trimethylsilyl compounds, Me3SiX, on bare Ge(100), with buckled dimers (p(2×2)), changing the group X", "Core levels after adsorption of SiMe3(NMe2) on the bare (100) faces of group IV, changing the crystal", "Core levels after adsorption of SiMe3(NMe2) on Ge(100), changing how the surface is ended"], "slab": "The slab was cut from the bulk crystal, with 7 atomic layers and an H-capped back. The lowest 2 layers and their H are held. Here its cell has 56 Ge, 31 H, Si, 5 C and N in all, on 1.28 nm², which makes 0.78 of the added species per nm². The p(2×2) buckling stands in for the real face's closely related c(4×2).", "definition": "A binding energy is the energy that takes one electron out of that atom's core shell, with the other electrons relaxed and the nuclei held, as in the main line of an X-ray photoelectron spectrum (XPS). It counts from the clean face's vacuum level, with the substrate's own lines held where they are on the clean face, as spectra are aligned in practice. A measured spectrum counts from the sample's Fermi level, and so lies several eV lower, so it's the distances between the lines here, the substrate's included, that compare with one. A shift is this line less the other, so that a positive one is a higher binding energy. Its initial-state part is the change in the depth of the shell's Kohn–Sham level without a hole, and its final-state part is the rest, which is negative where the hole is better screened. Satellites, multiplets and vibrations are left out.", "method": "Plane-wave PAW DFT in VASP 6.6.1, in r²SCAN, HSE06 and PBEsol, all on that one structure, with a cutoff of 450 eV, real-space projectors, Gaussian smearing of 0.05 eV, a shifted 2×2 mesh, and the Coulomb kernel cut off across the vacuum. The PAW files are Ge_d, H, Si_GW, C and N_GW. Each energy is the difference of two self-consistent total energies, with and without the hole (ΔSCF). The hole is spherical and has no spin, and the rest of the core is frozen. The runs have no spin. The electron leaves the slab. Our own classical correction turns the thin slab, with a hole in every cell, into a thick solid with one hole. It treats the hole as a charge in a layered dielectric (after Komsa and Pasquarello, Phys. Rev. Lett. 110, 095505, 2013), whose permittivity is the slab's own answer to a field in r²SCAN. With a hole the bands' fillings are held, with few or no empty bands, so VASP's warnings of too few bands and of their order are expected. The energy is minimised until a step gains under 3 meV, or for at most 16 steps (twice, if those still gain over 30), in PBEsol from the ground state's orbitals, and then in each other functional from the last one's. That aims at the state which grows out of the ground state, though where the hole pulls an empty level down, electrons can drift into it. Ge's 3d shell is in the valence, so a hole in its 3p shell stands in for one in 3d. HSE06 took one point of that mesh, plus r²SCAN's change from there to the whole mesh. Charges are Bader's, from critic2, and count the hole's own. They're only a rough guide to a shift, since a hole makes its atom's basin swell, and the border between two atoms of one element moves easily. So a species' gain of Bader electrons overstates what the hole draws from the slab, most of all where its atom is bonded to the surface. A bond here is a distance within about 0.4 Å of the sum of two covalent radii.", "scale": "The calculation gives only differences, so each functional is made to match one measured line of each element, which no shift depends on: Si 2p3/2 at 107.1 eV in SiH4 gas (our estimate from the 107.3 eV that Ozaki et al., 2016 give for Si 2p, which we take for the doublet's centre); N 1s at 405.52 eV in NH3 gas (as given by Jana and Herbert, 2023); C 1s at 290.84 eV in CH4 gas (as given by Wang and Chong, 2025); Ge 3d5/2 at 36.85 eV in GeH4 gas (our estimate from the unresolved doublet's 36.9 eV in Perry and Jolly, 1973, on a later calibration).", "known_errors": "Our lab check was on bare and ended faces of Si, Ge, diamond and SiC, small organic molecules on Si and Ge, and bare III–V faces. r²SCAN missed 31 measured shifts between two lines of one element in one sample by 0.12 eV on average, or 25% of their mean size (HSE06 by 0.12 eV and PBEsol by 0.14 eV), and by 0.6 at most, and had the right sign in 24 of the 25 of 0.2 eV or more. It missed 6 distances between lines of unlike elements by 0.17 eV on average, or 0.06% (HSE06 by 0.16 eV and PBEsol by 0.24 eV), and by 0.3 at most. In a change of those from one species or surface to another it missed by 0.23 eV, or 25% of the changes' mean size. That met our own marks. It had no case like this one, with such a species on this sort of substrate, so these values' errors may be larger. On the molecules by which we chose the PAW files, r²SCAN's shifts differed on average from those of all-electron PySCF, whose whole core relaxes, by 0.18 eV for Si (7%; 6 molecules; 0.11 eV in the final-state part alone), 0.04 eV for N (1%; 8 molecules; 0.02 eV in the final-state part alone), 0.05 eV for C (1%; 10 molecules; 0.03 eV in the final-state part alone) and 0.04 eV for Ge (1%; 5 molecules; 0.10 eV in the final-state part alone). In tests on a few insulators and semiconductors, a line moved by 0.03 eV on average and 0.16 at most with the holes twice as far apart, at the same coverage (21 holes, in PBEsol); by 0.03 eV on average and 0.10 at most with a thicker slab (9 holes, in PBEsol); by 0.01 eV on average and 0.08 at most with a finer k-mesh (15 holes, in PBEsol); by 0.03 eV on average and 0.13 at most with a cutoff of 600 eV and exact projectors (9 holes, in r²SCAN). No shift of a surface species from a free molecule was checked against measurements, and such a one also has the error of the face's vacuum level. The lines are for this coverage, and include the field of the species in the other cells. In three PBEsol tests outside metals, a quarter of the coverage moved a line by 0.14 to 0.37 eV, or 14 to 27% of the species' change to the vacuum level. A line also depends on its structure: bonds 0.02 Å shorter moved one molecule's Hf 4f by 0.22 eV.", "substrate": {"about": "Its own lines are of a hole on one atom near the clean slab's middle, which is only 4 Å under its outermost atoms, moved by their initial-state shifts to the mean of that element's atoms there.", "binding_energy_eV": {"Ge 3d5/2": {"r²SCAN": 33.8, "HSE06": 33.82, "PBEsol": 33.82}}, "standard_deviation_of_those_atoms'_levels_in_r²SCAN_eV": {"Ge": 0.07}, "electronic_permittivity_in_the_slab's_middle_in_r²SCAN": 15.7, "change_of_the_vacuum_level_from_the_clean_face's_in_r²SCAN_eV": -1.1}, "lines": [{"line": "Si 2p3/2", "atom": "Si1", "which_is": "Si in SiMe3(NMe2), bonded to N and 3 C", "atoms_like_it_with_itself": 1, "bond_lengths_ang": {"N": [1.83], "C": [1.86, 1.86, 1.87]}, "height_over_the_clean_face's_outermost_heavy_atom_ang": 2.9, "binding_energy_eV": {"r²SCAN": 106.29, "HSE06": 106.28, "PBEsol": 106.21}, "shifts": [{"from": "free SiMe3(NMe2)'s Si bonded to N and 3 C", "eV": {"r²SCAN": 0.44, "HSE06": 0.4, "PBEsol": 0.35}, "initial-state_part_in_r²SCAN_eV": 1.87, "final-state_part_in_r²SCAN_eV": -1.43}], "in_r²SCAN": {"bader_charge_without_and_with_the_hole_e": [2.84, 2.01], "species'_gain_of_bader_electrons_with_the_hole": 0.18, "correction_for_the_hole's_images_already_included_eV": 2.96}}, {"line": "N 1s", "atom": "N2", "which_is": "N in SiMe3(NMe2), bonded to 2 C and Si, and to Ge of the surface", "atoms_like_it_with_itself": 1, "bond_lengths_ang": {"C": [1.48, 1.48], "Si": [1.83], "surface Ge": [2.19]}, "height_over_the_clean_face's_outermost_heavy_atom_ang": 1.4, "binding_energy_eV": {"r²SCAN": 404.62, "HSE06": 404.63, "PBEsol": 404.67}, "shifts": [{"from": "free SiMe3(NMe2)'s N bonded to 2 C and Si", "eV": {"r²SCAN": 0.89, "HSE06": 0.87, "PBEsol": 0.78}, "initial-state_part_in_r²SCAN_eV": 3.24, "final-state_part_in_r²SCAN_eV": -2.35}], "in_r²SCAN": {"bader_charge_without_and_with_the_hole_e": [-1.44, -1.29], "species'_gain_of_bader_electrons_with_the_hole": 0.28, "correction_for_the_hole's_images_already_included_eV": 2.64}}, {"line": "C 1s", "atom": "C3", "which_is": "C in SiMe3(NMe2), bonded to 3 H and N", "atoms_like_it_with_itself": 2, "bond_lengths_ang": {"H": [1.09, 1.09, 1.09], "N": [1.48]}, "height_over_the_clean_face's_outermost_heavy_atom_ang": 1.4, "binding_energy_eV": {"r²SCAN": 290.68, "HSE06": 290.67, "PBEsol": 290.56}, "shifts": [{"from": "free SiMe3(NMe2)'s C bonded to 3 H and N", "eV": {"r²SCAN": -0.48, "HSE06": -0.5, "PBEsol": -0.58}, "initial-state_part_in_r²SCAN_eV": 1.53, "final-state_part_in_r²SCAN_eV": -2.01}], "in_r²SCAN": {"bader_charge_without_and_with_the_hole_e": [0.23, -0.81], "species'_gain_of_bader_electrons_with_the_hole": 0.21, "correction_for_the_hole's_images_already_included_eV": 2.62}}, {"line": "C 1s", "atom": "C4", "which_is": "C in SiMe3(NMe2), bonded to 3 H and Si", "atoms_like_it_with_itself": 3, "bond_lengths_ang": {"H": [1.09, 1.09, 1.09], "Si": [1.86]}, "height_over_the_clean_face's_outermost_heavy_atom_ang": 2.9, "binding_energy_eV": {"r²SCAN": 289.49, "HSE06": 289.47, "PBEsol": 289.47}, "shifts": [{"from": "free SiMe3(NMe2)'s C bonded to 3 H and Si (the one at 289.62 eV in r²SCAN, 1.88 Å from its heavy neighbour)", "eV": {"r²SCAN": -0.13, "HSE06": -0.17, "PBEsol": -0.22}, "initial-state_part_in_r²SCAN_eV": 1.42, "final-state_part_in_r²SCAN_eV": -1.55}], "in_r²SCAN": {"bader_charge_without_and_with_the_hole_e": [-0.73, -1.42], "species'_gain_of_bader_electrons_with_the_hole": 0.14, "range_of_the_like_atoms'_initial-state_shifts_from_this_one_eV": [-0.01, 0.16], "correction_for_the_hole's_images_already_included_eV": 2.94}}, {"line": "Ge 3d5/2", "atom": "Ge5", "which_is": "surface Ge bonded to 3 Ge, and to N of the species", "atoms_like_it_with_itself": 1, "bond_lengths_ang": {"Ge": [2.49, 2.49, 2.63], "species N": [2.19]}, "height_over_the_clean_face's_outermost_heavy_atom_ang": -0.5, "binding_energy_eV": {"r²SCAN": 34.16, "HSE06": 34.24, "PBEsol": 34.14}, "shifts": [{"from": "the substrate's own line", "eV": {"r²SCAN": 0.36, "HSE06": 0.42, "PBEsol": 0.32}, "initial-state_part_in_r²SCAN_eV": 0.25, "final-state_part_in_r²SCAN_eV": 0.11}], "in_r²SCAN": {"bader_charge_without_and_with_the_hole_e": [0.24, 0.03], "correction_for_the_hole's_images_already_included_eV": 2.34}}], "agreement_of_the_functionals": {"shifts_whose_sign_they_agree_on": 5, "shifts_whose_sign_they_disagree_on": 0, "their_mean_span": "0.10 eV, or 22% of the shifts' mean size"}, "clean_face's_top_atoms'_binding_energies_in_r²SCAN_eV": ["Ge bonded to 3 Ge, 0.0 Å deep: 33.29", "Ge bonded to 4 Ge, 1.6 Å deep: 33.65", "Ge bonded to 3 Ge, 0.8 Å deep: 33.86"], "structure": {"about": "In Å, with z along the outward normal. The atoms with lines are numbered, and the rest of the species and the slab's nearest atoms follow.", "cell_ang": [[11.313, 0.0, 0.0], [0.0, 11.313, 0.0], [0.0, 0.0, 25.0]], "atoms": ["Si1 0.00 0.00 0.00", "N2 -0.79 0.75 -1.48", "C3 -0.58 2.22 -1.48", "C4 -0.41 -1.81 0.01", "Ge5 0.02 -0.06 -3.34", "C 1.81 0.42 -0.04", "H 1.98 1.46 0.24", "H 2.34 -0.21 0.68", "H 2.27 0.25 -1.02", "C -0.76 0.79 1.51", "H -0.29 0.35 2.40", "H -1.83 0.62 1.60", "H -0.57 1.87 1.57", "H -1.45 -1.98 0.33", "H 0.24 -2.33 0.71", "H -0.28 -2.29 -0.96", "C -2.25 0.51 -1.45", "H -2.46 -0.56 -1.41", "H -2.70 0.92 -2.36", "H -2.70 1.01 -0.59", "H 0.48 2.46 -1.44", "H -1.09 2.67 -0.63", "H -1.00 2.65 -2.39", "Ge -1.96 -1.05 -4.48", "Ge 1.01 1.91 -4.49", "Ge 1.84 -1.89 -2.84", "Ge -8.57 2.91 -2.94", "Ge -2.95 -2.79 -2.94", "Ge -3.86 3.82 -2.89", "Ge -2.13 4.72 -4.49", "Ge -4.77 2.08 -4.49", "Ge -0.55 3.33 -5.81", "Ge -3.37 0.50 -5.81", "Ge -0.57 -2.30 -6.07", "Ge 2.25 0.52 -6.07", "Ge -6.91 1.21 -3.73"]}, "run_times": ["the ground state of a slab in VASP, in PBEsol and then r²SCAN, with its answer to a field (94 atoms): 1,177 s on 16 vCPUs (AMD EPYC).", "the ground state of a slab in VASP, in PBEsol and then r²SCAN and then HSE06 (94 atoms): 2,601 s on 16 vCPUs (AMD EPYC).", "a core hole of a slab in VASP, in PBEsol and then r²SCAN, 5 runs (94 atoms): 506 to 820 s each on 16 vCPUs (AMD EPYC, Intel Xeon).", "a core hole of a slab in VASP, in PBEsol and then r²SCAN and then HSE06, 5 runs (94 atoms): 1,369 to 2,709 s each on 16 vCPUs (AMD EPYC)."]}